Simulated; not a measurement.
{"formula": "IrGa3", "space_group": "P4_2/mnm", "property": "infrared spectrum", "method": {"name": "r²SCAN, from the harmonic vibrations at Γ and the Born charges", "program": "dft", "known_error": "In our tests of r²SCAN on 200 measured infrared and Raman lines of 41 crystals, half of the frequencies were within 1.6% and nine in ten within 7%, soft ones worst, but no intensity was compared with a measurement."}, "notes": ["By symmetry, the optical modes are 3A1g + 2B1g + 3B2g + 4Eg, seen in Raman spectra alone; 3A2u + 8Eu, seen in infrared spectra alone; and 2A1u + 2A2g + 4B1u + 2B2u, seen in neither.", "The lines are at their harmonic, transverse frequencies, and a negative one is imaginary. Stability away from Γ wasn't calculated. Intensities are areas, averaged over directions and for a mole of the formula as it's written. A relative one has the largest as 100, and is null where symmetry forbids the line. Brackets give the direction of the field that is absorbed. Only the main shares of the kinetic energy are given.", "The remaining notes are on the crystal's structure and ground state.", "In an intermetallic compound, boride, carbide or silicide of a transition metal, the gap in r²SCAN can be too wide as well as too narrow.", "With spin–orbit coupling a gap in r²SCAN is usually too narrow, so it needn't be nearer the real one than the gap without."], "caution": "Some of these results are doubtful; see the notes after them.", "values": {"infrared_active_lines": 11, "strongest_line_cm-1": null}, "structure": {"cell": {"a": 6.519, "c": 6.61}, "sites": [["Ir", "4f", 0.1603, 0.1603, 0], ["Ga", "4c", 0, 0.5, 0], ["Ga", "8j", 0.3623, 0.3623, 0.2414]], "relaxed_in": "r²SCAN", "starting_structure": "a calculated one from the Materials Project"}, "ground_state": {"method": "r²SCAN", "program": "dft", "energy_above_hull_meV_per_atom": 31, "magnetic_order": "none"}, "notes_on_the_results": {"notes": ["In r²SCAN the least direct gap is only 0.19 eV, under our limit of 0.3 eV, below which the response to a field may not be converged. So the spectrum's numbers are only as calculated, and the instability is unsure too. None but the number of lines counts as a value.", "The Born charges, as means over directions and each element's atoms, are −8.10 for Ir and 2.70 for Ga. A line's dipole needn't follow from the mean Born charges, since their principal values run from −10.88 to −4.02 for Ir and from 1.85 to 4.31 for Ga.", "An imaginary frequency means that in r²SCAN the crystal would distort along that vibration. Moving the atoms along the vibration at 27i cm⁻¹ would lower the space group to P2_1/c or C2/m, or further, depending on how its components are combined.", "Spin–orbit coupling closes the gap in r²SCAN, so these values, which leave it out, may be far off.", "The remaining notes are on the crystal's structure and ground state.", "Another structure of this formula, one built by analogy with a form of IrIn₃, in space group Pnma, lies 23 meV per atom below the crystal."]}, "run_times": {"this_property": ["r²SCAN DFPT Γ-point phonons, permittivity and Born charges with their ground state (16 atoms, 128 k-points, further k-points of its own for the field's response): 3.6 min on 16 vCPUs (AMD EPYC).", "r²SCAN DFPT Γ-point phonons with their ground state (16 atoms, 588 k-points): 5.5 min on 16 vCPUs (AMD EPYC).", "Together these used 2.4 vCPU-hours."]}}